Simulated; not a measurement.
{"formula": "Yb3PbO", "space_group": "Pm-3m", "property": "plasma frequency and Fermi velocity", "method": {"name": "r²SCAN", "program": "The DFT code and BoltzTraP2 26.3.1", "known_error": "In our tests on 28 metals, its plasma frequencies missed the measured ones by 13% in the median and were mostly too high, most of all in the magnets Fe and FeSn, at 1.7 and 2.6 times the measured."}, "notes": ["BoltzTraP2 interpolated the bands from 440 irreducible k-points. The sums over the Fermi surface are at 300 K, without spin–orbit coupling. The plasma frequency is Drude's, unscreened. All electrons are taken to have one mean free path λ, which isn't calculated. Correlations that make electrons heavier are left out.", "The remaining notes are on the crystal's structure and ground state.", "r²SCAN binds trivalent Yb too weakly, by about 0.6 eV for each Yb atom beyond its usual error, and divalent YbCl₂ by 0.4, in our tests against measurement."], "caution": "Some of these results are doubtful; see the notes after them.", "values": {"plasma_frequency_eV": 1.06, "rms_fermi_velocity_1e5_m_per_s": 2.26, "resistivity_times_mean_free_path_1e-16_ohm_m2": 132}, "structure": {"cell": {"a": 4.789}, "sites": [["Yb", "3c", 0, 0.5, 0.5], ["Pb", "1a", 0, 0, 0], ["O", "1b", 0.5, 0.5, 0.5]], "relaxed_in": "r²SCAN", "starting_structure": "a measured one from the Crystallography Open Database"}, "ground_state": {"method": "r²SCAN", "program": "dft", "energy_above_hull_meV_per_atom": 0, "magnetic_order": "none"}, "notes_on_the_results": {"notes": ["On their own k-mesh, these sums have 0.18 states per eV and atom at the Fermi level.", "r²SCAN puts ytterbium's filled 4f states too high, so the real crystal may be a semiconductor, with no Fermi surface.", "In this method it has few carriers, whose number rests on a slight overlap of the bands, so these figures are only rough.", "The remaining notes are on the crystal's structure and ground state.", "r²SCAN puts ytterbium's filled 4f states too high, which often closes a gap. In that functional the crystal's electrons nearly fill whole bands, so the real one may well be a semiconductor.", "Spin–orbit coupling takes the ground state's density of states at the Fermi level from 0.29 to 7.77 per eV per atom. So large a change may come from a sharp peak, and is then unreliable."]}, "run_times": {"this_property": ["r²SCAN single point with band energies, 6 runs (5 atoms, 500 k-points): from 11 s (bands at 40 k-points) to 28 s (bands at 320 k-points) on 4 vCPUs (AMD EPYC), summing to 1.9 min.", "r²SCAN single point with band energies (5 atoms, 500 k-points, bands at 440 k-points): 8 s on 16 vCPUs (AMD EPYC).", "BoltzTraP2, band interpolation and Boltzmann transport, 4 runs (5 atoms, 26 bands): from 9 s (85 irreducible k-points) to 14 s (440 irreducible k-points) on 4 vCPUs (AMD EPYC), summing to 44 s.", "Together these used 12 vCPU-minutes."]}}